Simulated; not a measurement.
{"formula": "Ca2Pt3", "space_group": "Cmce", "property": "Bader charges", "method": {"name": "r²SCAN, with Bader's analysis of the density", "program": "our DFT code", "known_error": "In our tests on over 100 crystals, our DFT code's and VASP's mean charges of an element differed by 0.01 e in the median, and by about 0.3 e at most, in perchlorates, where our DFT code's match a calculation with all the electrons."}, "notes": ["Sites are numbered by element in the order of the structure's list, and are given only where an element's atoms differ by 0.05 e or more.", "A Bader charge is not an oxidation state: in a salt it's usually smaller, and in an alloy it also counts how the atoms share the space.", "Our own script averages the atoms' charges, and gives any maximum of the density on a bond between two like atoms of a non-metal or metalloid to those atoms.", "Electrons between the atoms, as in an electride, count as an atom's unless the density has a maximum there.", "The values leave out spin–orbit coupling."], "caution": "The crystal's structure or ground state is in some doubt; see the notes after the results.", "structure": {"cell": {"a": 5.4, "b": 9.489, "c": 8.217}, "sites": [["Ca", "8f", 0, 0.1563, 0.4068], ["Pt", "4a", 0, 0, 0], ["Pt", "8e", 0.25, 0.4022, 0.25]], "relaxed_in": "r²SCAN", "starting_structure": "a calculated one from the Open Quantum Materials Database"}, "values": {"mean_charges_e": {"Ca": 1.42, "Pt": -0.95}, "charges_of_unlike_sites_e": {"Pt1": -0.86, "Pt2": -0.99}, "mean_basin_volumes_Å3": {"Ca": 13.5, "Pt": 26.1}}, "ground_state": {"method": "r²SCAN", "program": "our DFT code", "energy_above_hull_meV_per_atom": 8, "magnetic_order": "none"}, "notes_on_the_results": {"notes": ["The remaining notes are on the crystal's structure and ground state.", "The crystal lies 8 meV per atom above another structure of this formula, one from Alexandria in space group Immm."]}, "run_times": {"this_property": ["Our DFT code, r²SCAN single point with Bader charges (10 atoms, 480 k-points): 31 s on 4 vCPUs (AMD EPYC)."]}}